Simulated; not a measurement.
{"material": "amorphous Si₉₃La₇ oxynitride with 63% N", "nominal_atomic_percent": {"La": 2.81, "N": 37.74, "O": 22.17, "Si": 37.29}, "how_its_cells_were_made": "The learned potential PET-MAD-S 1.6 cooled 6 melts of about 100 atoms (starting temperature 3500 to 4200 K) at 76 to 91 K/ps, with its pressure corrected to DFT's, to 45% of their starting temperature, and then to 300 K in a few ps. VASP, in r²SCAN+rVV10 without spin, then relaxed each glass's atoms and volume at 0 K. Springs kept the hot anions from pairing. So fast a quench leaves more disorder than a real glass has, and the composition may really crystallise or unmix.", "cell": "Number 5 of 6. One cell's values scatter about the glass's.", "atoms_in_the_cell": {"La": 3, "N": 37, "O": 23, "Si": 37}, "structure": {"method": "A learned potential's quench, last relaxed in r²SCAN+rVV10 by our DFT code.", "cubic_cell_side_angstrom": 10.792, "positions_angstrom": {"La": [[0.55, 2.29, 8.18], [3.13, 8.27, 9.89], [7.12, 8.93, 8.3]], "N": [[1.21, 8.59, 7.92], [5.29, 9.9, 10.24], [5.53, 9.0, 5.89], [10.57, 4.65, 1.32], [9.85, 2.76, 6.24], [4.0, 5.17, 10.15], [10.26, 6.71, 6.47], [4.48, 5.38, 2.31], [7.89, 9.4, 4.58], [3.03, 2.51, 8.57], [8.2, 3.82, 10.58], [7.4, 2.43, 8.7], [0.82, 0.16, 1.3], [5.09, 7.42, 8.46], [2.16, 0.53, 6.76], [7.52, 7.39, 6.5], [6.38, 6.8, 3.89], [2.46, 6.81, 0.94], [5.48, 0.93, 4.42], [9.66, 0.39, 4.78], [7.38, 0.11, 6.71], [3.96, 4.91, 7.73], [7.89, 8.89, 10.74], [3.64, 7.01, 6.07], [6.31, 3.79, 3.68], [9.22, 9.95, 2.2], [8.56, 4.75, 7.63], [4.09, 0.75, 1.55], [8.83, 0.95, 0.17], [7.09, 2.66, 5.97], [3.63, 7.84, 3.33], [0.39, 2.52, 10.58], [5.49, 7.64, 1.23], [5.15, 0.94, 7.22], [8.48, 5.11, 2.52], [8.27, 5.05, 5.2], [2.77, 0.43, 3.62]], "O": [[8.82, 6.36, 0.04], [9.47, 7.8, 8.84], [2.83, 9.36, 1.28], [9.8, 2.85, 3.41], [4.01, 4.74, 4.89], [6.65, 10.36, 1.48], [3.38, 2.28, 5.71], [6.24, 1.77, 0.21], [0.07, 0.31, 9.32], [7.7, 1.3, 3.36], [9.57, 9.39, 6.96], [1.03, 2.05, 4.66], [0.01, 5.04, 4.21], [10.51, 8.54, 0.39], [2.39, 4.06, 1.13], [0.95, 8.56, 2.67], [6.46, 5.2, 9.07], [3.63, 9.33, 7.64], [1.72, 5.03, 6.27], [3.96, 2.8, 3.12], [1.47, 6.95, 4.57], [1.49, 4.51, 9.52], [2.29, 9.2, 5.39]], "Si": [[7.33, 5.23, 3.79], [6.76, 1.65, 7.32], [2.82, 7.79, 4.81], [6.69, 2.23, 4.33], [10.48, 8.1, 7.52], [10.02, 4.4, 2.96], [7.68, 4.18, 8.94], [3.55, 1.64, 7.25], [4.64, 4.19, 3.51], [2.28, 1.2, 5.11], [0.61, 5.91, 5.43], [3.07, 4.14, 9.03], [8.61, 6.11, 6.5], [3.35, 5.33, 6.22], [5.37, 0.43, 0.51], [7.73, 2.16, 10.41], [6.18, 8.89, 0.54], [4.52, 8.09, 7.0], [10.7, 0.98, 10.78], [2.49, 0.08, 1.91], [10.22, 2.04, 4.79], [3.37, 5.37, 0.97], [8.24, 10.34, 0.87], [6.86, 8.05, 5.08], [9.25, 7.84, 10.46], [2.13, 9.61, 6.97], [2.42, 7.97, 2.11], [8.47, 3.68, 6.24], [8.54, 10.67, 3.58], [5.73, 10.73, 5.87], [8.92, 4.96, 0.87], [0.99, 3.95, 0.3], [5.06, 6.98, 2.7], [4.97, 5.75, 8.84], [0.01, 9.48, 1.73], [4.24, 1.23, 3.24], [8.75, 10.24, 5.87]]}}, "density": {"method": "The volume that VASP's r²SCAN+rVV10 gave after the learned potential's quench.", "known_error": "It was 4% from the measured density (root mean square) in 45 oxide glasses and dense films.", "g_per_cm3": 3.09}, "thermal_conductivity": {"method": "Calculated by the harmonic theory of Allen and Feldman, in r²SCAN+rVV10 without spin, by our plane-wave PAW DFT code. That relaxed the cell's atoms again at its volume, to 0.003 eV/Å, and found its force constants by perturbation theory, at 500 eV and Γ. They were interpolated to 4×4×4 wavevectors, with the long-ranged forces of the Born charges. A mode's diffusivity sums its couplings to the others by the heat flux, and we gave that sum's delta function a Gaussian's standard deviation of 1.7 meV, which is four spacings of the lower half of the modes. The modes have Bose–Einstein statistics, and the structure is frozen at every temperature. Anharmonicity, the long free paths of sound waves, any electrons' heat and a film's interfaces are left out.", "known_error": "It usually reads low, and it failed its check on films. For about 55 bulk oxide glasses at room temperature, it gave a median 0.8 of the measured value, and 0.65 to 1.1 for eight in ten. About a quarter of those were measured as diffusivities, which we multiplied by our own heat capacities. For 19 oxide and nitride films the median was 0.8 too, but that range was 0.5 to 1.6, and it predicted the changes between one laboratory's films no better than assuming none. In–Zn and In–Ga–Zn oxides read 0.45 to 0.75, and no oxide of Hf or Zr could be checked. Other temperatures are nearly unchecked, and the cold values can be much lower still, as Si₃N₄'s was at 100 K.", "at_300_k_w_per_m_k": 1.07, "along_x_y_and_z_at_300_k_w_per_m_k": [1.02, 1.13, 1.07], "by_temperature_w_per_m_k": {"100 K": 0.412, "150 K": 0.65, "200 K": 0.832, "250 K": 0.969, "300 K": 1.07, "400 K": 1.22, "500 K": 1.31, "600 K": 1.36}}, "dielectric_response": {"method": "Perturbation theory in r²SCAN+rVV10 by our DFT code, on a shifted 2×2×2 mesh, with the ions' part from the harmonic modes at Γ. One soft mode can dominate that part in a cell.", "known_error": "These weren't themselves checked against measurements. In 356 oxide cells both constants were a median 2% above those of a method in VASP, whose static constant erred by about 25% against measured oxides. That one was 1.6 to 1.8 times too high for five of nine films with much La or Zr, and only 0.4 to 0.6 of the four highest measured constants, those of Nb₂O₅, SrTa₂O₆, LaLuO₃ and a bismuth borate.", "electronic_dielectric_constant": 3.41, "static_dielectric_constant": 7.42, "mean_born_charges_e": {"La": 3.78, "N": -2.31, "O": -1.94, "Si": 3.21}}, "run_times": ["r²SCAN+rVV10 relaxation, perturbation theory with a field and Allen–Feldman sums in our DFT code (100 atoms): 471 s on 16 vCPUs (AMD EPYC)."]}